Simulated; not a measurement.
{"formula": "PtSnTe", "space_group": "P2_13", "property": "surface energy and band edges", "of": {"face": "(2 1 0)", "termination": "Te, with Pt at 0.34 Å beneath it as cut"}, "method": {"name": "r²SCAN on a slab, with HSE06 for the band edges that are marked so", "program": "dft", "known_error": "In our tests on ten faces, ionisation energies were on average 0.4 eV off in HSE06 and 0.8 in r²SCAN, and up to 1.1 and 1.7 too low (MgO), and seven faces' affinities 0.3 and 0.4 eV off on average, and up to 0.9 and 1.2; the surface energy is untested."}, "notes": ["The band edges are the crystal's own, and leave out the face's states in the gap.", "The cut breaks 6.3 Pt–Sn (2.69 Å), 4.2 Pt–Te (2.73 Å) and 2.1 Sn–Te (2.87 Å) bonds per nm², for the two new faces together.", "The slab is bare and stoichiometric. A learned potential (PET-OMat) chose its cut and starting positions, from which r²SCAN relaxed it, with its middle held. A reconstruction may have been missed.", "The values leave out spin–orbit coupling."], "caution": "Some of these results are doubtful; see the notes after them.", "values": {"surface_energy_J_per_m2": 1.02, "ionisation_energy_eV": 4.89, "electron_affinity_eV": 4.72, "ionisation_energy_hse06_eV": 4.97, "electron_affinity_hse06_eV": 4.72, "gap_at_face_eV": 0.01, "filled_surface_states_above_valence_top_eV": 0.16, "tensile_surface_stress_averaged_over_directions_N_per_m": 0.2, "outer_atoms_move_out_from_slab_middle_A": {"Te": 0.22}}, "structure": {"cell": {"a": 6.544}, "sites": [["Pt", "4a", 0.2533, 0.2533, 0.2533], ["Sn", "4a", 0.8761, 0.8761, 0.8761], ["Te", "4a", 0.6231, 0.6231, 0.6231]], "relaxed_in": "r²SCAN", "starting_structure": "a calculated one from the Materials Project", "slab": {"atoms": 72, "thickness_A": 17.6, "surface_cell": {"a": 6.54, "b": 14.63, "gamma": 90.0}}}, "ground_state": {"method": "r²SCAN", "program": "dft", "energy_above_hull_meV_per_atom": 14, "magnetic_order": "none"}, "notes_on_the_results": {"notes": ["HSE06 was run on a mesh that is coarse for a slab with no gap, so its band edges are less sure.", "The surface stress isn't converged with thickness: a thinner slab gives 0.5 N/m.", "Another cut of this face gives 0.9 J/m².", "The remaining notes are on the crystal's structure and ground state.", "The crystal lies 14 meV per atom above another structure of this formula, one built by analogy in space group Pbca.", "Without spin–orbit coupling, a narrow gap in r²SCAN of a compound of Sb, Te, Hg or Tl can be too wide as well as too narrow."]}, "run_times": {"this_property": ["The learned potential PET-OMat, first guess at the structure, which DFT may not use (12 atoms): 14 s on 4 vCPUs (AMD EPYC).", "The learned potential PET-OMat, screening and relaxations of candidate slabs, 3 runs (at most 128 atoms): from 1.7 min (1 face) to 6.9 min (8 faces) on 16 vCPUs (AMD EPYC), summing to 11 min.", "r²SCAN relaxation in a fixed cell, 2 runs (cell with vacuum): 4 s (24 atoms, 16 k-points, 5 steps) and 6 s (48 atoms, 18 k-points, 4 steps) on one H100 GPU.", "r²SCAN relaxation in a fixed cell, 15 runs (cell with vacuum): from 47 s (36 atoms, 24 k-points, 4 steps) to 8.2 min (60 atoms, 24 k-points, 6 steps) on 16 vCPUs, summing to 39 min.", "r²SCAN single point, 19 runs: from 19 s (36 atoms, 12 k-points, cell with vacuum) to 10 min (60 atoms, 54 k-points, cell with vacuum) on 16 vCPUs, summing to 55 min.", "r²SCAN single point, 5 runs: from 53 s (12 atoms, 160 k-points) to 2.4 min (12 atoms, 828 k-points) on 4 vCPUs (Intel Xeon), summing to 7.6 min.", "r²SCAN single point with band energies, 4 runs (cell with vacuum): from 95 s (60 atoms, 20 k-points, bands at 14 k-points) to 12 min (72 atoms, 36 k-points, bands at 14 k-points) on 16 vCPUs, summing to 24 min.", "r²SCAN single point with band energies, 2 runs (12 atoms, bands at 1 k-point): 16 s (54 k-points) and 19 s (5×5×5 k-mesh) on 4 vCPUs (Intel Xeon).", "HSE06 single point with band energies, 3 runs (12 atoms, 54 k-points): from 34 s (bands at 6 k-points) to 70 s (bands at 4 k-points) on 16 vCPUs, summing to 2.5 min.", "HSE06 single point, 7 runs: from 41 s (12 atoms, 54 k-points) to 20 min (48 atoms, 8 k-points, cell with vacuum) on 16 vCPUs, summing to 38 min.", "Together these used 46 vCPU-hours and 10 s of an H100.", "These runs were for 6 cuts of its faces together."]}}